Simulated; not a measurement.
{"material": "amorphous Si₅₉B₂₇Li₈P₆ oxide", "family": "silicate glasses and oxynitrides", "design": {"base": "Si", "second": "Li", "second_percent": 8, "third": "B", "third_percent": 27, "fourth": "P", "fourth_percent": 6, "nitrogen": 0}, "nominal_atomic_percent": {"B": 9.73, "Li": 2.88, "O": 63.96, "P": 2.16, "Si": 21.26}, "method": "One cell of this glass, which learned potentials quenched from the melt and DFT then relaxed. One cell's values scatter about the glass's. Springs kept the hot anions from pairing. So fast a quench leaves more disorder than a real glass has, and the composition may really crystallise or unmix. VASP then calculated the cells in r²SCAN+rVV10 at one k-point, without spin. A cell counts as relaxed if no force is over 0.15 eV/Å. A learned potential proposes how the ions follow a strain or a field, and directions in which it slides are pinned. That can leave one cell's modulus a fifth too high. The moduli are Voigt's averages, an upper bound. Neighbours are counted within 1.32 times the cation's usual distance to its three nearest anions, and their means are over the cations. The mean bond length averages each kind of bond's median. The formation energy is from the elements' crystals and molecules, whose runs had their own cutoff and k-meshes, with no correction. The electrons' responses are plain r²SCAN's. The spectrum is of independent electrons on a finer mesh, with the empty bands raised by HSE06's shift. Tauc's line is fitted where α is 30,000 to 200,000 per cm, and no gap is given where it ends well below the cells' lowest transitions. The index is at 633 nm, from ε∞ in a finite field, with that spectrum's dispersion.", "check_against_measurements": {"summary": "Against measurements on dense films and bulk glasses of oxides and oxynitrides, this method's mean error, and its root-mean-square error in a change, were: density 1% low and 5% (45 cases); Young's modulus 18% low and 21% (29 cases); index 1% high and 3% (34 cases); dielectric constant κ 3% low and 37% (76 cases); Tauc gap 13% low and 23% (31 cases, and 1 with no value). Over amorphous materials of all sorts, they were 1% high and 2% for 50 bond lengths, and 1% high and 13% for 53 coordination numbers. No formation energy or thermal conductivity was compared.", "properties": {"density": {"bar": "met", "least_change_taken_as_resolved": "12%"}, "Young's modulus": {"bar": "missed, with an error in a change of 21% (23% among films), against a bar of 11% and 64% for predicting no change", "least_change_taken_as_resolved": "26%"}, "refractive index": {"bar": "missed, with an error in a change of 4.1% among films, against a bar of 3.5% and 19% for predicting no change", "least_change_taken_as_resolved": "7%"}, "dielectric constant κ": {"bar": "missed, with an error in a change of 37% (45% among films), against a bar of 15% and 90% for predicting no change", "least_change_taken_as_resolved": "57%"}, "Tauc gap": {"bar": "missed, with an error in a change of 23%, against a bar of 9% and 39% for predicting no change", "least_change_taken_as_resolved": "26%"}, "mean bond length": {"bar": "missed, with an error in a change of 2.7% among films, against a bar of 2% and 22% for predicting no change", "least_change_taken_as_resolved": "4%"}, "mean coordination number": {"bar": "missed, with an error in a change of 13% (15% among films), against a bar of 10% and 69% for predicting no change", "least_change_taken_as_resolved": "17%"}}}, "atoms_in_the_cell": {"B": 10, "Li": 4, "O": 64, "P": 2, "Si": 21}, "density_g_per_cm3": 2.288, "youngs_modulus_gpa": 55.064, "mean_coordination": 3.649, "mean_bond_length_angstrom": 1.59, "formation_energy_ev_per_atom": -2.797, "static_dielectric_constant": 4.52, "refractive_index": 1.505, "tauc_gap_ev": 7.631, "bulk_modulus_gpa": 29.159, "shear_modulus_gpa": 23.229, "electronic_dielectric_constant": 2.239, "hse06_gap_between_levels_at_gamma_ev": 5.555, "failures": [], "structure_from_the_learned_potential": {"cubic_cell_side_angstrom": 10.955, "positions_angstrom": {"B": [[4.205, 1.099, 5.076], [1.021, 0.219, 7.515], [6.566, 9.505, 6.855], [10.144, 0.417, 3.523], [1.634, 7.661, 5.651], [5.395, 9.969, 4.735], [3.191, 2.428, 1.685], [9.56, 6.964, 6.525], [1.22, 1.131, 2.464], [1.108, 2.66, 8.162]], "Li": [[1.495, 3.263, 0.103], [7.017, 2.724, 5.025], [1.689, 2.721, 5.492], [8.983, 4.674, 3.854]], "O": [[3.466, 8.555, 8.788], [1.856, 2.267, 1.983], [3.711, 6.186, 7.605], [4.465, 4.577, 9.648], [5.355, 1.653, 5.743], [6.721, 1.576, 2.534], [9.683, 8.254, 6.088], [0.29, 6.094, 3.286], [8.527, 2.93, 3.935], [1.825, 10.629, 8.475], [5.106, 5.979, 3.434], [3.011, 1.555, 5.184], [9.17, 0.745, 2.623], [8.363, 6.453, 6.901], [6.746, 7.851, 1.709], [2.629, 6.027, 2.676], [7.487, 10.519, 7.009], [6.063, 3.989, 0.759], [0.969, 3.86, 7.357], [5.698, 1.48, 0.062], [6.182, 5.726, 8.033], [3.424, 3.518, 0.861], [7.997, 5.664, 0.585], [0.878, 8.346, 1.97], [0.945, 1.556, 7.304], [10.401, 9.81, 0.343], [2.138, 6.524, 5.042], [4.382, 5.972, 0.853], [10.544, 5.286, 9.183], [8.49, 3.075, 1.266], [1.986, 9.328, 10.768], [0.334, 6.178, 0.576], [1.879, 6.537, 9.375], [7.623, 5.894, 3.721], [0.979, 8.579, 4.905], [1.278, 2.66, 9.444], [6.108, 9.176, 3.87], [4.123, 1.567, 2.116], [6.066, 4.263, 4.925], [0.354, 1.186, 3.507], [9.995, 10.303, 4.368], [6.088, 6.703, 5.556], [7.829, 3.713, 9.735], [1.404, 10.933, 1.767], [10.649, 7.882, 9.537], [4.246, 8.176, 2.26], [6.931, 2.938, 7.286], [4.589, 10.939, 4.281], [8.572, 1.449, 8.601], [1.665, 4.205, 4.22], [9.323, 3.77, 7.514], [8.358, 8.153, 10.737], [9.174, 9.933, 8.975], [1.805, 7.837, 6.977], [4.022, 10.745, 10.017], [10.602, 6.047, 6.621], [5.606, 10.324, 1.543], [6.694, 8.332, 7.555], [5.486, 9.686, 6.069], [6.678, 10.667, 9.438], [4.448, 3.752, 7.218], [0.223, 10.367, 6.744], [5.045, 1.518, 8.413], [9.377, 7.332, 2.034]], "P": [[1.695, 5.618, 3.854], [6.312, 5.623, 4.396]], "Si": [[8.169, 2.997, 8.323], [0.371, 6.473, 9.925], [4.134, 6.573, 2.315], [4.618, 4.483, 0.276], [2.71, 7.269, 8.195], [8.07, 7.205, 1.069], [7.628, 4.097, 0.34], [5.359, 0.613, 9.698], [8.264, 2.126, 2.61], [9.617, 8.962, 10.153], [6.797, 6.817, 7.016], [5.706, 8.926, 2.326], [7.989, 10.904, 8.509], [10.604, 4.741, 7.647], [0.931, 9.631, 0.978], [2.804, 9.858, 9.483], [10.691, 9.43, 5.549], [4.707, 5.047, 8.127], [5.386, 2.445, 7.138], [5.558, 0.99, 1.607], [10.942, 7.009, 1.941]]}}, "structure_relaxed_by_dft": {"cubic_cell_side_angstrom": 10.956, "positions_angstrom": {"B": [[4.188, 1.091, 5.065], [1.034, 0.219, 7.513], [6.567, 9.495, 6.86], [10.133, 0.424, 3.537], [1.615, 7.653, 5.657], [5.401, 9.966, 4.731], [3.191, 2.425, 1.686], [9.555, 6.969, 6.531], [1.218, 1.131, 2.486], [1.129, 2.665, 8.163]], "Li": [[1.488, 3.24, 0.128], [6.993, 2.714, 5.002], [1.68, 2.728, 5.5], [8.996, 4.686, 3.91]], "O": [[3.469, 8.549, 8.789], [1.856, 2.267, 1.993], [3.713, 6.188, 7.597], [4.441, 4.575, 9.647], [5.343, 1.648, 5.74], [6.715, 1.596, 2.536], [9.675, 8.261, 6.103], [0.291, 6.097, 3.283], [8.532, 2.931, 3.943], [1.842, 10.63, 8.47], [5.123, 6.008, 3.433], [2.992, 1.548, 5.164], [9.168, 0.756, 2.624], [8.361, 6.456, 6.924], [6.742, 7.849, 1.695], [2.637, 6.015, 2.699], [7.505, 10.5, 7.006], [6.057, 3.995, 0.742], [0.982, 3.871, 7.357], [5.711, 1.482, 0.058], [6.177, 5.717, 8.052], [3.423, 3.517, 0.863], [7.999, 5.668, 0.573], [0.892, 8.34, 1.967], [0.968, 1.564, 7.297], [10.408, 9.808, 0.35], [2.114, 6.512, 5.046], [4.372, 5.975, 0.857], [10.541, 5.295, 9.173], [8.482, 3.081, 1.262], [1.997, 9.348, 10.773], [0.327, 6.17, 0.578], [1.888, 6.525, 9.381], [7.622, 5.891, 3.736], [0.965, 8.577, 4.908], [1.291, 2.665, 9.448], [6.111, 9.167, 3.865], [4.122, 1.556, 2.1], [6.043, 4.265, 4.91], [0.348, 1.189, 3.525], [9.982, 10.312, 4.382], [6.09, 6.688, 5.569], [7.829, 3.715, 9.724], [1.39, 10.934, 1.788], [10.673, 7.889, 9.54], [4.237, 8.186, 2.263], [6.935, 2.951, 7.27], [4.587, 10.935, 4.274], [8.574, 1.453, 8.584], [1.634, 4.2, 4.218], [9.334, 3.767, 7.503], [8.37, 8.151, 10.72], [9.197, 9.943, 8.972], [1.79, 7.824, 6.985], [4.042, 10.741, 10.003], [10.596, 6.043, 6.607], [5.625, 10.326, 1.539], [6.672, 8.325, 7.568], [5.493, 9.693, 6.067], [6.697, 10.67, 9.435], [4.445, 3.75, 7.215], [0.227, 10.369, 6.75], [5.069, 1.522, 8.41], [9.375, 7.341, 2.028]], "P": [[1.684, 5.611, 3.859], [6.308, 5.626, 4.399]], "Si": [[8.173, 3.002, 8.311], [0.377, 6.47, 9.927], [4.129, 6.581, 2.321], [4.606, 4.489, 0.273], [2.708, 7.265, 8.194], [8.071, 7.211, 1.056], [7.625, 4.103, 0.33], [5.376, 0.613, 9.694], [8.263, 2.135, 2.61], [9.633, 8.967, 10.15], [6.794, 6.808, 7.034], [5.707, 8.923, 2.32], [8.007, 10.902, 8.5], [10.612, 4.745, 7.64], [0.939, 9.634, 0.984], [2.814, 9.858, 9.481], [10.682, 9.435, 5.557], [4.698, 5.045, 8.129], [5.389, 2.449, 7.13], [5.563, 0.989, 1.604], [10.94, 7.013, 1.94]]}}, "run_times": ["melt and quench on the learned potential PET-MAD-S 1.6 (with VASP's single points, to correct its pressure), 6 runs (97 to 103 atoms): 4,780 to 5,720 s each on 4 vCPUs (AMD EPYC).", "r²SCAN+rVV10 relaxation in VASP, 6 runs (97 to 103 atoms): 195 to 498 s each on 16 vCPUs (AMD EPYC, Intel Xeon).", "r²SCAN response to a field in VASP, 4 runs (97 to 101 atoms): 588 to 1,085 s each on 16 vCPUs (AMD EPYC, Intel Xeon).", "r²SCAN+rVV10 force constants in VASP, 4 runs (97 to 101 atoms): 259 to 683 s each on 16 vCPUs (AMD EPYC, Intel Xeon).", "r²SCAN+rVV10 elastic constants in VASP, 6 runs (97 to 103 atoms): 520 to 1,804 s each on 16 vCPUs (AMD EPYC, Intel Xeon).", "HSE06 levels in VASP, 4 runs (97 to 101 atoms): 68 to 104 s each on 16 vCPUs (AMD EPYC, Intel Xeon).", "r²SCAN optical spectrum in VASP, 4 runs (97 to 101 atoms): 323 to 557 s each on 16 vCPUs (AMD EPYC, Intel Xeon).", "r²SCAN response to a field in VASP (again, by damped steps, as the Born charges had missed their sum rule), 2 runs (98 atoms): 566 to 1,040 s each on 16 vCPUs (AMD EPYC, Intel Xeon)."]}